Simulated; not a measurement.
{"formula": "HgCr2S4", "space_group": "Fd-3m", "property": "relaxed structure and ground state", "method": {"name": "rVV10", "program": "VASP 6.6.1", "in_general": "The crystal is relaxed with density functional theory in VASP, a plane-wave PAW code, using rVV10, a nonlocal van der Waals functional, with spin. DFT starts from a learned potential's guess (PET-MAD or PET-OMat) where that lies near the starting structure, and from the starting structure too where the guess goes far. A few collinear magnetic orders are tried wherever a moment survives, and the relaxation keeps the starting symmetry unless such an order lowers it. All this is at 0 K, for perfectly ordered crystals, without zero-point energy, spin–orbit coupling or a Hubbard U. VASP gives the energies, forces and stresses, and our own optimiser moves the atoms and the cell, with the stress corrected for the finite cutoff.", "caveats": ["This functional's exchange is a GGA's, which makes a magnetic insulator's gap far too narrow, or closes it. In our test rev-vdW-DF2 gave NiCl₂ 1.0 eV, where HSE06 gave 4.2.", "The ground state's runs didn't search the filling of the open d or f shell, so a state of lower energy, perhaps with a gap, may have been missed."]}, "notes": ["This functional's exchange is a GGA's, which makes a magnetic insulator's gap far too narrow, or closes it. In our test rev-vdW-DF2 gave NiCl₂ 1.0 eV, where HSE06 gave 4.2."], "caution": "Some of these results are doubtful; see the notes after them.", "values": {"volume_Å3_per_atom": 20.0, "density_g_per_cm3": 5.13, "formation_energy_eV_per_atom": -0.595, "band_gap_eV": 0.0, "magnetic_order": "ferromagnetic", "net_spin_moment_μB_per_formula_unit": 6.0, "largest_atomic_spin_moment_μB": 2.69}, "structure": {"origin_choice": 2, "cell": {"a": 10.384}, "sites": [["Hg", "8a", 0.125, 0.125, 0.125], ["Cr", "16d", 0.5, 0.5, 0.5], ["S", "32e", 0.2666, 0.2666, 0.2666]], "relaxed_in": "rVV10", "starting_structure": "a calculated one from the Materials Project", "before_relaxation": {"space_group": "Fd-3m", "origin_choice": 2, "cell": {"a": 10.3}, "sites": [["Hg", "8a", 0.125, 0.125, 0.125], ["Cr", "16d", 0.5, 0.5, 0.5], ["S", "32e", 0.2659, 0.2659, 0.2659]]}}, "notes_on_the_results": {"notes": ["Relaxed HgCr₂S₄: space group Fd-3m, 14 atoms in the primitive cell, 20.00 Å³ per atom, 5.13 g/cm³", "Neighbours: Hg has 4 S at 2.55 Å [HgS₄ tetrahedron]. Cr has 6 S at 2.44 Å [CrS₆ octahedron, angles 82 to 98°]. S has 3 Cr at 2.44 Å and 1 Hg at 2.55 Å. The shortest Cr–Cr distance is 3.67 Å.", "Formation energy: −0.595 eV per atom, from bcc Hg (space group Im-3m; rVV10 puts this form 18 meV per atom lower than α-Hg), antiferromagnetic bcc Cr (space group Im-3m) and orthorhombic S₈ (space group Fddd).", "Magnetism: undecided, since the lowest states are too close to rank with confidence. One has opposed spins and no net moment, and the results here are for another, which is ferromagnetic, with a net moment of 6.00 μB per formula unit (μ₀M = 0.499 T). The moments within atomic spheres, whose radii are about 0.4 of each atom's shortest bond and so grow with it, are Cr 2.69, S −0.04 μB.", "This is the lowest state found from seven collinear starts. On the structure relaxed from parallel spins, rougher runs with fewer k-points give the states these energies in meV per Cr, by the share of Cr–Cr pairs that are opposed: parallel, 0; 1/3 at 3.67 Å and 2/3 at 7.34 Å, +1.6; half at 3.67 Å and 2/3 at 7.34 Å, +12.0; 2/3 at 3.67 Å and 2/3 at 7.34 Å, +22. With each relaxed and with the full k-points, the best other state lies 1.2 meV per Cr higher. The gap depends on the order: in rVV10 and on the same k-points, the other state, with opposed spins and no net moment, has a gap of 0.77 eV. The list leaves out further states, from +24 up.", "Band gap (rVV10): none, as the valence and conduction bands overlap, by at least 0.17 eV. The density of states at the Fermi level, averaged over about 0.1 eV, is under 0.02 per eV per atom. It is a half-metal: the majority spin has a gap of 0.88 eV, with the Fermi level 0.13 eV above the gap's lower edge."]}, "run_times": {"this_calculation": ["VASP, rVV10 single point, 7 runs (14 atoms): from 59 s (16 k-points, spin-polarised, light settings) to 4.4 min (5×5×5 k-mesh, spin-polarised, light settings) on 16 vCPUs, summing to 17 min.", "VASP, rVV10 single point, 4 runs (28 atoms, spin-polarised): from 3.9 min (54 k-points, light settings) to 15 min (108 k-points) on 32 vCPUs, summing to 30 min.", "The learned potential PET-OMat, finite-difference Hessian to precondition DFT's relaxation, 2 runs: 9 s (14 atoms) and 10 s (28 atoms) on 4 vCPUs (AMD EPYC).", "VASP, rVV10 relaxation (14 atoms, 4×4×4 k-mesh, spin-polarised, 3 steps): 4.4 min on 16 vCPUs (Intel Xeon).", "VASP, rVV10 relaxation (28 atoms, 36 k-points, spin-polarised, 3 steps): 20 min on 32 vCPUs (Intel Xeon).", "VASP, rVV10 single point with band energies (14 atoms, 6×6×6 k-mesh, bands at 123 k-points, spin-polarised): 16 min on 16 vCPUs (AMD EPYC).", "Together these used 37 vCPU-hours."]}}